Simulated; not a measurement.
{"property": "adsorption energy", "adsorbate": "GaMe3", "adsorbate_name": "trimethylgallium", "adsorbate_formula": "C3H9Ga", "surface": "TiN(111), with a full layer of F in the places of the next N", "series": ["Adsorption of the compounds MMe3 on TiN(111), with a full layer of F in the places of the next N, changing the central atom M", "Adsorption of GaMe3 on TiN(111), changing how the surface is ended"], "definition": "The energy of the slab with one adsorbate, less those of the relaxed clean slab and the free adsorbate, so that a negative one means binding. It has no zero-point, thermal or spin–orbit term.", "method": "Plane-wave PAW DFT, with a dipole correction and Gaussian smearing of 0.2 eV, extrapolated to none. r²SCAN+rVV10 relaxed the slabs at a cutoff of 570 eV with a shifted 2×2 mesh, and their energies are single points with a shifted 3×3 mesh. rev-vdW-DF2 and vdW-DF2 each relaxed the lowest structure and its references again, with no search of its own (so a looser form may be lower in it) and with the slab scaled to its own lattice, at 510 eV (570 for vdW-DF2). The free adsorbate is in a box, at Γ with 0.01 eV of smearing, relaxed from a conformer that the learned potential OrbMol chose. The DFT code's cutoffs are the middle of a smooth edge, and its single points have its search for lower electronic states. The slab's runs have no spin.", "slab": "The slab was cut from the bulk crystal, with 7 atomic layers, of which 4 are Ti. The lowest 3 are held at the bulk's places. A held layer of O covers its back. Its cell has 48 Ti, 36 N, 12 F and 12 O, and one adsorbate on one side, which is 1.08 per nm².", "search": "The learned potential PET-MAD with D3 and another learned potential proposed poses from 240 starts and 48 further moves. DFT took a few steps in 10 trials, and went on to relax 4. The search was for the whole molecule, and didn't look for its reactions, whose products may lie much lower. Starts were put in contact, so a barrier may lie between the gas and a structure here.", "known_errors": "This sort of face wasn't checked against measurements. On others r²SCAN+rVV10 mostly bound small adsorbates too strongly, with mean errors of 23% for atoms, radicals and CO on bare metals, 31% for other molecules there and 41% on bare conducting compounds. Against the RPA on its own structures, on Cu, Ru, Mo and TiN, r²SCAN+rVV10 bound molecules more strongly by 0.42 eV on average (44%, in 38 cases), and atoms and radicals by 0.45 eV (12%, in 17). rev-vdW-DF2 did so by 21% and 13%. In 70 random cases, two searches that were at least as thorough as this one differed by over 0.05 eV in five (by up to 1.2 eV, or about 50%), and in a sixth only one of them found a minimum with the molecule whole. So a lower structure is missed in a few per cent or more. In 25 cases, 1.3 to 2 times the area moved the energy by 0.02 eV on average (1%), and 0.19 at most. On ten metallic faces two more held layers moved CO's and O's energies by 0.06 eV on average (2%), and by 0.13 at most.", "notes": ["The full, ordered layer is an idealised ending."], "adsorption_energy_eV": {"r²SCAN+rVV10": -0.48, "rev-vdW-DF2": -0.39, "vdW-DF2": -0.46}, "agreement": "The 3 functionals agree on the sign. They span 0.09 eV, or 19% of r²SCAN+rVV10's value.", "in_r²SCAN+rVV10": {"geometry": {"about": "A bond here is a distance within 0.4 Å of the sum of two covalent radii, or 0.3 Å with H.", "binding": "No atom of it is within bonding distance of the surface, and it has no ordinary hydrogen bond.", "pair_that_comes_nearest_to_a_bond_ang": {"adsorbate Ga to surface F": 2.62}, "height_of_its_lowest_Ga_over_the_outermost_F_ang": 2.73, "largest_move_in_the_slab_but_for_H_ang": {"F": 0.05}, "shortest_distance_to_its_periodic_images_ang": 5.61}, "parts_of_the_energy_eV": {"straining_the_slab": 0.02, "straining_the_adsorbate": 0.02, "between_its_periodic_images_without_the_slab": 0.0, "joining_the_two_in_those_shapes": -0.52}, "rVV10's_term_within_the_whole_eV": -0.34, "bader_charges_e": {"net_on_the_adsorbate's_atoms": 0.03}, "dipole_of_the_free_adsorbate_debye": 0.0, "work_function_clean_and_covered_eV": [4.33, 4.48], "structure": {"about": "In Å, from the slab's nearest atom, with z along the outward normal.", "cell_ang": [[10.347, 0.0, 0.0], [-5.174, 8.961, 0.0], [0.0, 0.0, 30.0]], "adsorbate": ["Ga 2.64 1.54 2.73", "C 3.20 -0.34 2.85", "H 3.48 -0.54 3.88", "H 4.07 -0.56 2.23", "H 2.40 -1.04 2.58", "C 0.74 2.01 2.83", "H 0.11 1.33 2.24", "H 0.54 3.03 2.52", "H 0.42 1.91 3.87", "C 4.00 2.95 2.88", "H 4.02 3.28 3.93", "H 5.00 2.61 2.62", "H 3.75 3.83 2.28"], "nearest_atoms_of_the_slab": ["F 0.00 0.00 0.00", "F 2.62 1.51 0.11", "F 2.62 4.46 0.00", "F 5.20 0.00 -0.08", "F 2.62 -1.52 -0.02", "F 0.02 2.99 -0.09", "F 5.18 2.99 -0.02", "F 5.17 -2.98 0.01", "F -2.55 1.48 0.01", "F 5.19 5.97 -0.08", "Ti 0.94 1.45 -1.24", "Ti 3.40 0.03 -1.24", "Ti 3.45 2.95 -1.25"]}}, "as_the_other_functionals_relaxed_it": {"rev-vdW-DF2": {"lattice_longer_by_percent": 0.1, "distance_from_its_Ga_to_F_ang": 2.81}, "vdW-DF2": {"lattice_longer_by_percent": 2.5, "distance_from_its_Ga_to_F_ang": 2.82}}, "orbital_levels_from_the_vacuum_eV": {"about": "An empty level within 1.2 eV of the vacuum is left out.", "r²SCAN+rVV10": {"free_adsorbate": {"highest_filled": -6.41}}}, "runs_below": "They are those on the slab with its adsorbate, and any that ran out of memory. The references' had like inputs, and are left out with their warnings. The first steps were stopped after six on purpose, which the DFT code can call a failure.", "run_times": ["relaxations with a learned potential, and not DFT (121 atoms): 14 s on one shared H100.", "search for poses with the learned potential PET-MAD-S 1.6.0 and D3 (121 atoms): 1,555 s on 16 vCPUs (AMD EPYC).", "r²SCAN+rVV10 first steps from several poses in the DFT code, 3 runs (121 atoms): 419 to 3,036 s each on 8 vCPUs (AMD EPYC, Intel Xeon).", "r²SCAN+rVV10 relaxation, 4 runs (121 atoms): 141 to 1,121 s each on 8 vCPUs (Intel Xeon).", "run in the DFT code that needed more memory, 2 runs: 920 to 1,056 s each on 8 vCPUs (AMD EPYC, Intel Xeon).", "r²SCAN+rVV10 single point (121 atoms): 341 s on 16 vCPUs (AMD EPYC).", "r²SCAN+rVV10 single point, 2 runs (121 atoms): 699 to 1,105 s each on 8 vCPUs (Intel Xeon).", "rev-vdW-DF2 relaxation (121 atoms): 1,087 s on 8 vCPUs (AMD EPYC).", "rev-vdW-DF2 single point (121 atoms): 215 s on 8 vCPUs (AMD EPYC).", "vdW-DF2 relaxation (121 atoms): 1,374 s on 8 vCPUs (Intel Xeon).", "vdW-DF2 single point (121 atoms): 200 s on 8 vCPUs (Intel Xeon)."]}